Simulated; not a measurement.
{"formula": "Sr3NiRhO6", "space_group": "R-3c", "property": "electric field gradients and quadrupole couplings", "method": {"name": "r²SCAN+U (U = 2.4 eV on Ni)", "program": "our DFT code", "known_error": "In our tests on 74 crystals, none a known magnet or with a U, 83 quadrupole couplings lay typically 10% from the measured ones, but small ones can be far off, and in four salts with nearly degenerate d orbitals Fe's Mössbauer splittings were mostly 1.6 to 3 times too large."}, "notes": ["The gradients are for atoms at rest. Vzz is the tensor's principal value of largest size. A coupling is the size of eQVzz/h, for the isotope's tabulated quadrupole moment Q (Stone, IAEA, INDC(NDS)-0833, 2021).", "The gradient at Ni is less sure than the known error says. In our repeats of gradients over 0.3 × 10²¹ V/m² that passed our other checks, our DFT code's and VASP's sizes differed by over a quarter at 17 of 48 sites of Ni and 12 of 44 of Ir, against 4% of all others.", "The remaining notes are on the crystal's structure and ground state.", "r²SCAN+U can choose the wrong magnetic order, or give one to a crystal that really has none."], "caution": "Some of these results are doubtful; see the notes after them.", "structure": {"cell": {"a": 9.593, "c": 11.057}, "sites": [["Sr", "18e", 0.3657, 0, 0.25], ["Ni", "6a", 0, 0, 0.25], ["Rh", "6b", 0, 0, 0], ["O", "36f", 0.0259, 0.174, 0.3863]], "relaxed_in": "r²SCAN+U (U = 2.4 eV on Ni)", "starting_structure": "a calculated one from the Materials Project"}, "values": {"sites": {"Sr": {"Vzz_1e21_V_per_m2": 4.09, "asymmetry": 0.7, "isotope": "87Sr", "quadrupole_coupling_size_MHz": 30.2, "highest_NQR_line_MHz": 4.82}, "Ni": {"Vzz_1e21_V_per_m2": 5.44, "asymmetry": 0.41, "isotope": "61Ni", "quadrupole_coupling_size_MHz": 21.3, "highest_NQR_line_MHz": 10.9}, "Rh": {"Vzz_1e21_V_per_m2": -15.2, "asymmetry": 0.25}, "O": {"Vzz_1e21_V_per_m2": 6.86, "asymmetry": 0.91, "isotope": "17O", "quadrupole_coupling_size_MHz": 4.25, "highest_NQR_line_MHz": 1.14}}}, "ground_state": {"method": "r²SCAN+U", "program": "our DFT code", "energy_above_hull_meV_per_atom": 3, "magnetic_order": "ferrimagnetic"}, "notes_on_the_results": {"notes": ["By Löwdin's projections, O's p orbital along the axis of Vzz holds 1.54 electrons, and the two across it 1.73 each on average. These counts move charge from anions to cations, so they compare only between sites with like neighbours, and to about 0.03 electron. In our tests an imbalance of under 0.2 electron followed the gradient poorly.", "The gradients are those of the magnetic state, whose order, uneven filling of the orbitals or slight distortion can give a site a gradient or an asymmetry that the structure's symmetry forbids. Where it makes a site's atoms differ, the largest is given. Vzz runs from ±6.01 to 6.86 at O and from +3.58 to +4.09 at Sr. An NQR line leaves out the hyperfine field of that order, which would split it.", "Where the asymmetry is near 1, Vzz's sign and axis say little.", "The remaining notes are on the crystal's structure and ground state.", "A distortion to a lower symmetry strains the crystal by up to 0.8% and shifts atoms by up to 0.04 Å, which is averaged out in the structure that is given.", "The electrons with a U may settle in several states, and this is the lowest that a search found in this cell.", "The crystal has moments on Rh, which has no U, and in our tests on such compounds so narrow a gap in r²SCAN+U was typically a seventh of HSE06's.", "The ground state leaves out spin–orbit coupling, which is strong on Rh, and can change or remove the moments, and with them the order and any gap."]}, "run_times": {"this_property": ["Our DFT code, r²SCAN+U single point with electric field gradients (44 atoms, 160 k-points, spin-polarised): 3.7 min on 16 vCPUs (Intel Xeon).", "Our DFT code, r²SCAN+U single point (44 atoms, 160 k-points, spin-polarised): 4.7 min on 16 vCPUs (AMD EPYC).", "Together these used 2.2 vCPU-hours."]}}